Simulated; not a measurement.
{"material": "amorphous SiO₂/largely crystalline HfO₂ with an oxide layer of 75% Sr and 25% Sc", "family": "dipole layers between amorphous silica and largely crystalline hafnia", "design": {"dopant": "Sc", "codopant": "Sr", "share": 75}, "added_cations_1e14_per_cm2": {"Sc": 1.81, "Sr": 5.44}, "method": "Learned potentials made this structure. NEP89 quenched the two films, and PET-MAD relaxed them, and then, with every mass set to 25 u, melted the middle of the stack at 5000 K, held it at 3200 K for 4.5 ps, cooled it to 1400 K in 9 ps and then to 100 K, and relaxed it. r²SCAN at 500 eV (PAW, Γ point, dipole correction) then relaxed it for up to 12 steps, towards 0.12 eV/Å. Atoms tagged 0 stayed where the potentials put them, and those tagged 2 moved as one body. The undoped stacks' and crystalline oxides' values were calculated beforehand in the DFT code, with the same PAW files. A threshold shift is the vacuum step of a blank, which is the same stack with a layer of HfO₂, less this stack's.", "check_against_measurements": "This method missed its check: for six elements, differences between mean shifts were 0.32 V off, where 0.25 was allowed and predicting no change gives 0.44. That supports a large change's direction, and not its size. The other quantities are unchecked. Measured with Sc alone, in other stacks: −0.05 V for a whole film of its oxide, with fixed charge taken out (Adachi et al., ECS Transactions 11(4), 157, 2007). Measured with Sr alone, in other stacks: the most negative of five caps of unknown dose (Kirsch et al., Applied Physics Letters, 2008), whose shifts were 0.25 to 0.6 V in size (Sivasubramani et al., VLSI Symposium 2007).", "limits": "There is no silicon channel, gate metal or fixed charge, and the layer was put at the interface by hand. The potentials have no explicit long-range electrostatics. PET-MAD's energies favour large dipoles more than r²SCAN's do, so it probably exaggerates differences between layers. The slab's free faces can set its gap. The melt's height is fixed by an assumed volume for each oxide, which the added thickness mostly repeats.", "note": "This is one small glass. Its step scatters from glass to glass by 0.6 to 1.2 V, depending on the layer, so only the mean of many is a prediction. A state's shares are as the DFT code divides it among the atoms, and another division would give other shares.", "zero_of_the_shifts": "The blank only adds HfO₂ to HfO₂, which should shift nothing, yet its vacuum step lies 0.26 ± 0.05 V from that of the stack with no layer, for an unknown cause. So the zero of these shifts is unsure by about that much, and those from the blank were mostly more negative than the measured ones.", "threshold_shift_of_all_cells_V": {"mean": -0.955, "standard_error": 0.077, "cells": 127, "mean_from_the_stack_with_no_layer": -0.691}, "r2SCAN": {"vacuum_step_hafnia_less_silica_eV": -0.548, "slab_gap_eV": 4.126, "highest_filled_state_shares": {"O": 0.95, "Si": 0.0, "Hf": 0.05, "Sr": 0.0, "Sc": 0.0}, "lowest_empty_state_shares": {"O": 0.63, "Si": 0.25, "Hf": 0.02, "Sr": 0.09, "Sc": 0.02}, "threshold_shift_V": -1.451, "largest_force_left_eV_per_angstrom": 0.094, "dopants": {"Sc": {"effective_coordination_number": 5.3, "oxygen_bond_angstrom": 2.099, "share_of_its_oxygens_on_Si": 0.18, "share_of_its_oxygens_on_Hf": 0.73}, "Sr": {"effective_coordination_number": 4.57, "oxygen_bond_angstrom": 2.484, "share_of_its_oxygens_on_Si": 0.43, "share_of_its_oxygens_on_Hf": 0.57}}, "Si_O_Si_bridges": 45, "oxygens_on_one_Si": 6, "O_O_bonds": 0}, "HSE06_on_that_structure": {"vacuum_step_hafnia_less_silica_eV": -0.672, "slab_gap_eV": 5.179}, "structure_from_the_learned_potentials": {"cell_angstrom": [10.5, 10.5, 29.0], "elements": "O O O O Si O O Si O O O Si O O Si O O Si O O O O O O O O O O Si O Si O Si O O Si O Si O O O O Si O Si O O Si O O Si Si Si O O Si O O O O O Si Si O Si Si O Si Si Si O O O O O O O O O O O Hf Hf O Hf Hf O O O O O O O O O O O O O Hf O Hf O Hf O O O Hf O O O O Hf O O O O O Hf O Hf O Hf Hf Hf Hf Hf Hf Hf Hf O O O Hf Hf O O Hf O O O Hf O Hf Sr Sr O Sr Sc O O Sc O Sr Sr O O O Sr O O", "tags": "10111101010011110011001101001001100010001001010101010111000000010100100111211111222121211122212122222212121112221111221211211111212212222222111211111111111111111", "positions_angstrom": [[1.207, 2.157, 9.693], [8.316, 8.392, 5.424], [4.2, 4.225, 11.951], [10.18, 1.245, 11.446], [0.032, 2.734, 10.684], [0.067, 4.418, 14.522], [6.318, 6.711, 5.246], [4.814, 3.218, 13.112], [1.421, 1.264, 5.499], [7.405, 9.186, 9.74], [6.534, 1.057, 5.924], [5.37, 5.598, 5.937], [4.846, 9.255, 10.324], [4.374, 5.026, 9.482], [1.845, 8.903, 12.781], [6.609, 4.81, 11.047], [9.181, 1.003, 5.566], [1.27, 0.757, 8.796], [4.745, 7.068, 15.307], [7.304, 0.082, 12.738], [0.269, 9.429, 5.7], [5.67, 9.144, 5.732], [0.257, 6.338, 12.863], [3.344, 7.397, 9.216], [2.613, 5.385, 7.54], [7.716, 2.51, 11.885], [7.86, 4.992, 8.102], [8.038, 2.604, 7.282], [5.029, 5.176, 10.942], [3.978, 0.631, 5.7], [2.709, 4.539, 6.156], [9.236, 6.181, 9.978], [3.971, 7.927, 10.615], [3.137, 3.019, 6.453], [5.168, 0.045, 7.998], [8.206, 8.943, 8.324], [1.169, 10.103, 9.907], [0.126, 0.5, 6.083], [1.202, 4.577, 5.564], [2.591, 0.856, 7.87], [3.835, 3.009, 14.31], [9.595, 8.329, 7.746], [6.825, 8.054, 6.007], [4.959, 6.799, 11.289], [2.78, 1.459, 6.368], [5.236, 1.76, 12.469], [8.992, 4.563, 5.762], [10.315, 4.811, 12.967], [10.44, 6.802, 5.772], [6.245, 3.959, 13.471], [10.389, 5.257, 6.245], [0.737, 0.021, 11.438], [3.793, 6.082, 8.381], [2.059, 8.484, 14.279], [9.446, 3.504, 9.772], [6.657, 1.258, 11.839], [3.939, 5.173, 5.268], [8.042, 10.459, 7.759], [7.034, 8.044, 7.636], [0.086, 0.824, 7.695], [4.993, 6.322, 7.338], [9.786, 8.22, 6.13], [7.77, 4.099, 6.752], [0.308, 9.044, 12.066], [9.235, 4.966, 8.971], [5.934, 10.101, 9.446], [6.305, 4.276, 6.094], [5.329, 0.082, 6.375], [7.353, 4.042, 12.292], [7.97, 1.132, 6.647], [10.423, 5.112, 7.879], [2.035, 0.071, 12.468], [1.546, 1.338, 19.076], [7.078, 4.012, 19.142], [5.646, 7.039, 23.7], [9.737, 6.928, 20.047], [4.506, 3.46, 20.036], [8.339, 2.528, 15.303], [2.17, 6.692, 16.686], [7.33, 10.447, 15.766], [8.408, 1.787, 21.938], [1.688, 8.784, 23.327], [4.275, 0.035, 22.227], [1.68, 8.706, 19.291], [9.522, 3.537, 22.227], [5.503, 5.199, 19.616], [5.687, 5.282, 21.744], [9.681, 3.693, 20.096], [7.639, 7.224, 15.292], [6.649, 8.424, 17.425], [8.088, 7.033, 23.753], [2.836, 0.035, 23.751], [3.159, 5.286, 21.939], [4.211, 1.135, 17.873], [0.395, 7.037, 23.699], [6.346, 4.575, 16.222], [5.646, 3.535, 23.702], [0.438, 8.783, 21.742], [2.836, 3.535, 23.754], [1.688, 5.285, 23.326], [8.087, 0.034, 23.751], [6.94, 8.784, 23.328], [7.0, 6.681, 19.38], [1.688, 1.783, 23.327], [0.114, 1.326, 14.662], [0.436, 5.286, 21.74], [9.543, 0.059, 20.034], [10.278, 8.76, 19.48], [4.438, 7.006, 20.167], [3.159, 1.786, 21.938], [8.41, 8.784, 21.938], [8.408, 5.286, 21.937], [8.389, 8.798, 16.237], [4.672, 5.733, 17.913], [8.98, 4.965, 17.44], [1.781, 2.956, 16.421], [8.087, 3.536, 23.754], [5.686, 1.777, 21.745], [6.13, 6.502, 16.502], [0.436, 1.776, 21.743], [5.401, 1.622, 19.496], [6.488, 10.328, 19.188], [6.939, 1.783, 23.329], [5.777, 8.472, 19.453], [2.743, 10.344, 18.583], [8.672, 5.298, 19.316], [10.274, 1.856, 19.458], [7.625, 3.291, 16.99], [4.273, 3.536, 22.231], [5.71, 10.414, 17.036], [2.836, 7.034, 23.752], [5.687, 8.783, 21.744], [4.323, 8.886, 18.049], [9.525, 0.036, 22.225], [6.939, 5.285, 23.329], [3.159, 8.785, 21.937], [0.396, 3.537, 23.696], [4.274, 7.037, 22.228], [5.646, 0.036, 23.7], [0.395, 0.035, 23.699], [9.542, 2.276, 17.661], [10.467, 2.857, 15.836], [0.444, 3.708, 11.917], [9.525, 7.036, 22.225], [0.266, 6.884, 15.294], [3.473, 4.568, 16.054], [6.309, 0.926, 10.279], [2.574, 1.01, 14.99], [3.183, 8.316, 16.128], [2.875, 8.196, 11.754], [4.595, 9.956, 15.448], [8.719, 0.696, 14.317], [6.495, 1.833, 17.694], [2.337, 6.421, 19.058], [8.94, 7.434, 11.779], [4.187, 0.095, 20.175], [8.663, 4.871, 12.695], [2.138, 9.897, 16.78], [5.817, 8.826, 13.838], [9.768, 8.425, 17.596], [9.366, 9.287, 14.614]]}, "structure_after_r2SCAN": {"cell_angstrom": [10.5, 10.5, 29.0], "elements": "O O O O Si O O Si O O O Si O O Si O O Si O O O O O O O O O O Si O Si O Si O O Si O Si O O O O Si O Si O O Si O O Si Si Si O O Si O O O O O Si Si O Si Si O Si Si Si O O O O O O O O O O O Hf Hf O Hf Hf O O O O O O O O O O O O O Hf O Hf O Hf O O O Hf O O O O Hf O O O O O Hf O Hf O Hf Hf Hf Hf Hf Hf Hf Hf O O O Hf Hf O O Hf O O O Hf O Hf Sr Sr O Sr Sc O O Sc O Sr Sr O O O Sr O O", "tags": "10111101010011110011001101001001100010001001010101010111000000010100100111211111222121211122212122222212121112221111221211211111212212222222111211111111111111111", "positions_angstrom": [[1.18, 2.135, 9.72], [8.316, 8.392, 5.424], [3.98, 4.322, 11.972], [9.992, 1.159, 11.28], [-0.064, 2.671, 10.657], [-0.201, 4.325, 14.542], [6.318, 6.711, 5.246], [4.534, 3.204, 13.065], [1.421, 1.264, 5.499], [7.388, 9.186, 9.734], [6.534, 1.057, 5.924], [5.37, 5.598, 5.937], [4.818, 9.257, 10.32], [4.335, 5.039, 9.491], [1.637, 8.831, 12.675], [6.461, 4.771, 11.104], [9.181, 1.003, 5.566], [1.27, 0.757, 8.796], [4.241, 6.84, 15.198], [6.884, 0.006, 12.755], [0.269, 9.429, 5.7], [5.67, 9.144, 5.732], [0.069, 6.221, 12.816], [3.333, 7.42, 9.17], [2.613, 5.385, 7.54], [7.528, 2.43, 11.969], [7.86, 4.992, 8.102], [8.038, 2.604, 7.282], [4.902, 5.196, 10.983], [3.978, 0.631, 5.7], [2.709, 4.539, 6.156], [9.207, 6.173, 9.98], [3.908, 7.953, 10.582], [3.137, 3.019, 6.453], [5.168, 0.045, 7.998], [8.206, 8.943, 8.324], [1.13, 10.065, 9.855], [0.126, 0.5, 6.083], [1.202, 4.577, 5.564], [2.591, 0.856, 7.87], [3.491, 2.906, 14.19], [9.595, 8.329, 7.746], [6.825, 8.054, 6.007], [4.867, 6.829, 11.31], [2.78, 1.459, 6.368], [4.96, 1.821, 12.286], [8.992, 4.563, 5.762], [10.118, 4.703, 12.975], [10.44, 6.802, 5.772], [5.982, 3.897, 13.475], [10.389, 5.257, 6.245], [0.559, -0.047, 11.346], [3.793, 6.082, 8.381], [1.759, 8.349, 14.15], [9.411, 3.488, 9.726], [6.407, 1.237, 11.831], [3.939, 5.173, 5.268], [8.042, 10.459, 7.759], [7.034, 8.044, 7.636], [0.086, 0.824, 7.695], [4.993, 6.322, 7.338], [9.786, 8.22, 6.13], [7.77, 4.099, 6.752], [0.127, 8.95, 11.909], [9.235, 4.966, 8.971], [5.916, 10.094, 9.441], [6.305, 4.276, 6.094], [5.329, 0.082, 6.375], [7.146, 3.958, 12.358], [7.97, 1.132, 6.647], [10.423, 5.112, 7.879], [1.794, 0.01, 12.442], [0.844, 1.118, 18.965], [6.318, 3.835, 19.097], [4.824, 6.872, 23.6], [8.981, 6.797, 19.949], [3.712, 3.29, 19.921], [7.853, 2.396, 15.244], [1.641, 6.577, 16.569], [6.904, 10.294, 15.835], [7.586, 1.62, 21.837], [0.866, 8.617, 23.226], [3.453, -0.131, 22.126], [1.031, 8.54, 19.197], [8.7, 3.371, 22.126], [4.746, 5.007, 19.528], [4.865, 5.115, 21.644], [8.896, 3.504, 20.015], [7.03, 7.052, 15.128], [6.082, 8.169, 17.371], [7.266, 6.867, 23.652], [2.014, -0.132, 23.65], [2.337, 5.119, 21.838], [3.608, 0.927, 17.729], [-0.427, 6.87, 23.598], [5.668, 4.289, 16.113], [4.824, 3.368, 23.601], [-0.384, 8.617, 21.641], [2.014, 3.368, 23.654], [0.866, 5.118, 23.226], [7.265, -0.132, 23.65], [6.118, 8.617, 23.227], [6.258, 6.502, 19.472], [0.866, 1.616, 23.226], [-0.357, 1.162, 14.619], [-0.386, 5.119, 21.64], [8.807, -0.108, 19.907], [9.632, 8.607, 19.426], [3.653, 6.832, 20.059], [2.337, 1.62, 21.837], [7.588, 8.618, 21.837], [7.586, 5.119, 21.836], [7.808, 8.56, 16.173], [4.09, 5.618, 17.779], [8.087, 4.949, 17.4], [1.306, 2.762, 16.372], [7.265, 3.37, 23.653], [4.864, 1.61, 21.644], [5.615, 6.23, 16.389], [-0.386, 1.609, 21.642], [4.689, 1.471, 19.401], [5.756, 10.123, 19.155], [6.117, 1.616, 23.228], [5.072, 8.246, 19.406], [2.087, 10.166, 18.447], [7.894, 5.149, 19.314], [9.598, 1.68, 19.409], [7.028, 3.114, 16.916], [3.451, 3.37, 22.13], [5.2, 10.227, 17.019], [2.014, 6.868, 23.651], [4.865, 8.616, 21.643], [3.711, 8.72, 17.951], [8.703, -0.131, 22.125], [6.117, 5.118, 23.228], [2.337, 8.618, 21.836], [-0.426, 3.37, 23.596], [3.452, 6.87, 22.127], [4.824, -0.131, 23.599], [-0.427, -0.131, 23.598], [9.001, 2.26, 17.588], [9.992, 2.705, 15.776], [0.271, 3.583, 11.958], [8.703, 6.869, 22.124], [-0.144, 6.975, 15.152], [2.877, 4.479, 15.866], [6.248, 0.937, 10.239], [2.195, 0.91, 14.979], [2.766, 8.166, 16.064], [2.785, 8.227, 11.697], [4.166, 9.746, 15.368], [8.244, 0.512, 14.353], [5.926, 1.641, 17.67], [1.626, 6.235, 18.89], [8.706, 7.351, 11.801], [3.421, -0.013, 20.071], [8.468, 4.782, 12.723], [1.58, 9.697, 16.616], [5.34, 8.544, 13.738], [9.205, 8.261, 17.516], [8.842, 9.044, 14.548]]}, "run_times": ["melt and quench of 2 cells with the learned potential PET-MAD, 64 runs (161 atoms): 1,983 to 5,101 s each on 4 vCPUs (AMD EPYC, Intel Xeon).", "r²SCAN relaxation, 127 runs (161 atoms): 94 to 748 s each on 16 vCPUs (AMD EPYC, Intel Xeon).", "HSE06 single point, 4 runs (161 atoms): 388 to 964 s each on 16 vCPUs (AMD EPYC, Intel Xeon)."]}